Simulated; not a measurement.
{"formula": "Ba6RhAu2O", "space_group": "P2_1/c", "property": "relaxed structure and formation energy", "method": {"name": "r²SCAN", "program": "dft", "known_error": "On alloys and other crystals with few anions or none in our tests, it missed measured formation enthalpies by 0.05 eV per atom and volumes by 1.5% on average. Its competing phases and elements may have used any of our builds. Put on one zero, their energies agreed within 0.13 meV per atom in nine of ten, but about one magnetic run in fifty ended in another state."}, "notes": ["A learned potential took the relaxation's first steps, and DFT finished it. No distortion of lower symmetry was looked for, except any that an order of spins or orbitals brings, so the crystal may be unstable against one.", "The values with spin–orbit coupling rest on a further run, with no atom moved. All the others leave it out.", "The hull is built from a list of measured and predicted phases of these elements, in the same method. Most of those were relaxed by a learned potential and then loosely by DFT, which in a few left the potential's cell as it was.", "In our tests the cohesive energies of 22 transition metals missed by 0.4 eV per atom on average, and a compound carries its elements' errors in proportion.", "The states at the Fermi level are averaged over about 0.1 eV.", "A label such as Ba1 counts that element's sites, in the structure's order.", "The formation energy is relative to bcc Ba, fcc Rh, fcc Au and O₂ molecules.", "Our list of phases has no other structure of this formula, so none was compared."], "values": {"formation_energy_eV_per_atom": -0.896, "energy_above_hull_meV_per_atom": 65, "cohesive_energy_eV_per_atom": 3.63, "band_gap_eV": 0.0, "states_at_fermi_level_per_eV_per_atom": 0.64, "unenhanced_sommerfeld_coefficient_mJ_per_K2_per_mol_of_atoms": 1.51, "density_g_per_cm3": 6.44, "volume_Å3_per_atom": 34.45, "magnetic_order": "none", "formation_energy_with_spin_orbit_eV_per_atom": -0.894, "band_gap_with_spin_orbit_eV": 0.0, "states_at_fermi_level_with_spin_orbit_per_eV_per_atom": 0.65, "dimensions_of_bonding": 3, "is_polar": false, "nearest_neighbours_Å": {"Ba–O": 2.76, "Ba–Rh": 3.0, "Ba–Au": 3.31}, "neighbours": {"Ba1": "1 O at 2.78 Å, 1 Rh at 3.11 Å and 3 Au (1 at 3.35, 1 at 3.48 and 1 at 3.84 Å)", "Ba2": "1 O at 2.93 Å, 1 Rh at 3.00 Å (O–Ba–Rh 142°) and 3 Au (1 at 3.37, 1 at 3.48 and 1 at 3.86 Å)", "Ba3": "1 O at 2.76 Å, 1 Rh at 3.03 Å and 2 Au at 3.31 and 3.40 Å", "Rh": "6 Ba (2 at 3.00, 2 at 3.03 and 2 at 3.11 Å) [octahedron]", "Au": "8 Ba at 3.31 to 3.86 Å", "O": "6 Ba (2 at 2.76, 2 at 2.78 and 2 at 2.93 Å) [OBa₆ octahedron]"}, "shortest_distances_of_other_pairs_Å": {"Ba–Ba": 3.91}, "lowest_mixture_of_other_formulas": [{"formula": "Ba5RhAu2", "space_group": "Pbam", "share_of_atoms": 0.8, "formation_energy_eV_per_atom": -0.512, "structure_is_by_analogy": true}, {"formula": "BaO", "space_group": "Fm-3m", "share_of_atoms": 0.2, "formation_energy_eV_per_atom": -2.759, "structure_is_from": "the Materials Project"}], "energy_above_that_mixture_meV_per_atom": 65}, "structure": {"cell": {"a": 7.559, "b": 8.278, "c": 13.34, "beta": 124.35}, "sites": [["Ba", "4e", 0.1447, 0.1789, 0.4467], ["Ba", "4e", 0.2678, 0.6939, 0.4424], ["Ba", "4e", 0.3754, 0.0297, 0.2628], ["Rh", "2a", 0, 0, 0], ["Au", "4e", 0.2081, 0.0961, 0.7484], ["O", "2d", 0.5, 0, 0.5]], "relaxed_in": "r²SCAN", "before_relaxation": {"source": "a calculated one from the Alexandria database", "space_group": "P2_1/c", "cell": {"a": 7.631, "b": 8.411, "c": 13.505, "beta": 124.1}, "sites": [["Ba", "4e", 0.1413, 0.1777, 0.445], ["Ba", "4e", 0.2687, 0.6931, 0.4407], ["Ba", "4e", 0.3814, 0.0303, 0.263], ["Rh", "2a", 0, 0, 0], ["Au", "4e", 0.2053, 0.0998, 0.7485], ["O", "2d", 0.5, 0, 0.5]]}}, "notes_on_the_results": {"notes": ["No lower state came from starting with parallel spins."]}, "run_times": {"relaxation_and_ground_state": ["The learned potential PET-MAD, first guess at the structure, which DFT may not use (20 atoms): 13 s on 4 vCPUs (AMD EPYC).", "r²SCAN single point, 5 runs (20 atoms): from 15 s (60 k-points, light settings) to 37 s (140 k-points) on 16 vCPUs, summing to 2.0 min.", "r²SCAN relaxation (20 atoms, 60 k-points, 5 steps): 53 s on 16 vCPUs (Intel Xeon).", "r²SCAN single point with band energies (20 atoms, 72 k-points, bands at 119 k-points): 2.1 min on 16 vCPUs (Intel Xeon).", "r²SCAN single point with density of states (20 atoms, 36 k-points, 288-point k-mesh for the density of states): 46 s on 16 vCPUs (Intel Xeon).", "r²SCAN+SOC single point with density of states (20 atoms, 36 k-points, 288-point k-mesh for the density of states): 2.5 min on 16 vCPUs (Intel Xeon).", "Together these used 2.2 vCPU-hours."]}}